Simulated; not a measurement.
{"formula": "Ba2NiMnClF7", "space_group": "P2_1/m", "property": "band gap and magnetic moments under pressure", "method": {"name": "r²SCAN+U (U = 2.4 eV on Ni and 1.7 eV on Mn), from cells of slightly less and more volume with the shape and atoms relaxed, at 0 K", "program": "dft", "known_error": "In our tests of r²SCAN on nine mostly stiff crystals without moments, the gap's dE/d ln V was on average 1.0 eV from the measured one and its dE/dP 7 meV per GPa, though a soft crystal's error per GPa can be many times that, and those tests say nothing of a magnet's slopes."}, "notes": ["The remaining notes are on the crystal's structure and ground state.", "In our tests on five chlorides and bromides, the gap in r²SCAN with a U was up to 1.5 eV too narrow. We have tested no fluoride, whose gap may be several eV too narrow.", "r²SCAN+U can choose the wrong magnetic order, or give one to a crystal that really has none."], "caution": "Some of these results are doubtful; see the notes after them.", "values": {"gap_slope_with_pressure_meV_per_GPa": -13.6, "gap_slope_with_log_volume_eV": 0.83, "least_direct_gap_slope_with_log_volume_eV": 0.82, "log_moment_slope_with_log_volume": 0.03, "hydrostatic_bulk_modulus_GPa": 60.9}, "structure": {"cell": {"a": 7.693, "b": 5.84, "c": 8.937, "beta": 106.12}, "sites": [["Ba", "2e", 0.1628, 0.25, 0.4072], ["Ba", "2e", 0.1984, 0.25, 0.9267], ["Ni", "2e", 0.6915, 0.25, 0.833], ["Mn", "2e", 0.6654, 0.25, 0.2676], ["Cl", "2e", 0.6185, 0.25, 0.5457], ["F", "2e", 0.7608, 0.25, 0.0668], ["F", "4f", 0.1387, 0.0033, 0.6526], ["F", "4f", 0.1244, 0.508, 0.1574], ["F", "4f", 0.5149, 0.0025, 0.8371]], "relaxed_in": "r²SCAN+U (U = 2.4 eV on Ni and 1.7 eV on Mn)", "starting_structure": "a measured one from the Crystallography Open Database"}, "ground_state": {"method": "r²SCAN+U", "program": "dft", "energy_above_hull_meV_per_atom": 0, "band_gap_eV": 3.46, "magnetic_order": "ferrimagnetic", "kind_of_order_is_decided_in_this_method": false}, "notes_on_the_results": {"notes": ["With 2% less and more volume (steps of 0.02 in ln V), and the shape and atoms relaxed, in the same magnetic order, the pressure changes by +1.28 and −1.16 GPa, which is a bulk modulus of 60.9 GPa. Each 1% of volume changes a by 0.52%, b by 0.22% and c by 0.30%, and the angles too.", "The r²SCAN+U gap changes by −16 meV when squeezed and by +17 meV when stretched, so dE/d ln V is 0.83 eV and dE/dP is −13.6 meV per GPa.", "The gap stays direct, so the least direct gap has nearly the same slope.", "The integral of the spin density's size, which is 0.57 μB per atom, changes by −0.06% when squeezed and by +0.05% when stretched, so d ln m/d ln V is 0.03. The net moment doesn't change.", "Its elastic constants didn't settle whether the structure is mechanically stable, and these results are for it with its symmetry kept.", "A slope of under 1 eV in the volume is within the method's error, so even its sign is unsure.", "The remaining notes are on the crystal's structure and ground state.", "The magnetic order is undecided, since the lowest states are too close to rank with confidence."]}, "run_times": {"this_property": ["r²SCAN+U relaxation in a fixed cell, 7 runs (24 atoms, 120 k-points, spin-polarised): from 51 s (2 steps) to 72 s (4 steps) on 16 vCPUs (AMD EPYC), summing to 7.4 min.", "r²SCAN+U single point with band energies, 3 runs (24 atoms, 120 k-points, spin-polarised): from 37 s to 53 s (both of those: bands at 57 k-points) on 16 vCPUs, summing to 2.2 min.", "Together these used 2.6 vCPU-hours."]}}